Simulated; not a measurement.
{"formula": "Mg2In5Bi4", "space_group": "P2/m", "property": "plasma frequency and Fermi velocity", "method": {"name": "r²SCAN+rVV10", "program": "The DFT code and BoltzTraP2 26.3.1", "known_error": "In our tests on 28 metals, its plasma frequencies missed the measured ones by 13% in the median and were mostly too high, most of all in the magnets Fe and FeSn, at 1.7 and 2.6 times the measured."}, "notes": ["BoltzTraP2 interpolated the bands from 3724 irreducible k-points. The sums over the Fermi surface are at 300 K, without spin–orbit coupling. The plasma frequency is Drude's, unscreened. All electrons are taken to have one mean free path λ, which isn't calculated. Correlations that make electrons heavier are left out."], "values": {"plasma_frequency_eV": 4.59, "rms_fermi_velocity_1e5_m_per_s": 7.69, "resistivity_times_mean_free_path_1e-16_ohm_m2": 19.8, "lowest_plasma_frequency_eV": 3.49, "highest_plasma_frequency_eV": 5.96, "resistivity_times_mean_free_path_along_best_axis_1e-16_ohm_m2": 13.4, "resistivity_times_mean_free_path_along_worst_axis_1e-16_ohm_m2": 28.8}, "structure": {"cell": {"a": 8.318, "b": 3.372, "c": 11.035, "beta": 95.16}, "sites": [["Mg", "2m", 0.4289, 0, 0.3605], ["In", "1a", 0, 0, 0], ["In", "2m", 0.0393, 0, 0.306], ["In", "2m", 0.3159, 0, 0.8521], ["Bi", "2n", 0.2578, 0.5, 0.5564], ["Bi", "2n", 0.3279, 0.5, 0.1301]], "relaxed_in": "r²SCAN+rVV10", "starting_structure": "a calculated one from the Alexandria database"}, "ground_state": {"method": "r²SCAN+rVV10", "program": "dft", "energy_above_hull_meV_per_atom": 121, "magnetic_order": "none"}, "notes_on_the_results": {"notes": ["The plasma frequency is 5.96 eV along b, 3.94 at 2° from a and 3.49 at 2° from the normal to the ab plane, with a root mean square of 4.59. On their own k-mesh, these sums have 0.38 states per eV and atom at the Fermi level.", "The resistivity times λ is 13.4 × 10⁻¹⁶ Ω m² along b, 23.7 at 7° from a and 28.8 at 7° from the normal to the ab plane, with a harmonic mean of 19.8."]}, "run_times": {"this_property": ["r²SCAN+rVV10 single point with band energies, 10 runs (11 atoms, 144 k-points): from 14 s (bands at 80 k-points) to 65 s (bands at 1,862 k-points) on 16 vCPUs (AMD EPYC), summing to 5.2 min.", "BoltzTraP2, band interpolation and Boltzmann transport, 4 runs (11 atoms, 9 bands): from 10 s (80 irreducible k-points) to 23 s (1,363 irreducible k-points) on 4 vCPUs (AMD EPYC), summing to 62 s.", "BoltzTraP2, band interpolation and Boltzmann transport (11 atoms, 9 bands, 3,724 irreducible k-points): 1.7 min on 32 vCPUs (AMD EPYC).", "Together these used 2.3 vCPU-hours."]}}